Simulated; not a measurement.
{"formula": "PrInO3", "space_group": "Pnma", "property": "point defect", "of": {"defect": "Mg on In's site"}, "method": {"name": "r²SCAN supercell at one k-point, searched from several starting structures in PBEsol, relaxed in VASP, given its energies by single points in our DFT code, corrected for its size, and set against HSE06's band edges", "program": "VASP 6.6.1 for the supercells' structures, with our DFT code for their energies, our DFT code for the band edges and the permittivity, and pydefect 0.10.1 for the correction", "known_error": "Twenty-four acceptors' levels were 0.26 eV from measured ones on average, and mostly too deep, and localised holes were up to 0.8 eV too deep; formation energies were 0.5 eV off for Schottky and Frenkel pairs, nearly all in halides, and a like calculation of neutral oxygen vacancies was 0.8 eV off. All those tests but the oxygen vacancies' had VASP's energies for the supercells, and not our DFT code's. The cells weren't relaxed again in our DFT code, which would usually change the energies only slightly. A capture's relaxation and emission peak are more sensitive to that."}, "notes": ["Charges from +3 to −1 were calculated, in a supercell of 80 atoms whose images lie 11.4 Å apart. There, at one mean-value k-point, away from Γ, VASP relaxed 17 defect structures with PBEsol, and then, with r²SCAN, the best at each charge that the defect held. A relaxation stops, often at its first step in the second functional, once it is predicted to gain under 4 meV more in the first or 8 meV in the second, and that gain is counted. One that runs out of steps may have up to 50 meV left. The size correction (after Kumagai and Oba) uses a static permittivity of 18 to 22 by axis.", "Aligned by the mean electrostatic potential, HSE06's valence-band top lies 0.67 eV below r²SCAN's, and its conduction-band bottom 0.14 eV above r²SCAN's, whose gap is 3.40 eV with the supercell's settings. The 4f electrons of Pr are held in the core, so any band edge, level or trapping that they would bring is left out. Unless it is said below, a deep level stays put while those edges move, so its depth changes by that edge's shift.", "The competing phases have Pr only as trivalent, so a real phase with another valence could raise the defect's least cost.", "A real Pr ion may take a hole itself, and turn tetravalent, so a state or level that has holes on other atoms may not be real.", "The remaining notes are on the crystal's structure and ground state.", "Pr is calculated as trivalent, with its 4f electrons held in the core, so their moment and levels are left out. Its PAW file is pslibrary's, regenerated with an added f projector that was set by agreement with VASP.", "Pr's filled 4f level can really lie above the anions' bands, and narrow the gap greatly.", "The gap in r²SCAN is usually too narrow, unless a real 4f level lies inside it."], "caution": "Some of these results are doubtful; see the notes after them.", "structure": {"cell": {"a": 5.958, "b": 8.205, "c": 5.676}, "sites": [["Pr", "4c", 0.0606, 0.25, 0.4812], ["In", "4a", 0, 0, 0], ["O", "4c", 0.4526, 0.25, 0.6182], ["O", "8d", 0.1971, 0.5618, 0.6945]], "relaxed_in": "r²SCAN", "starting_structure": "a calculated one from the Materials Project"}, "values": {"host_band_gap_eV": 4.21, "stable_charges": [1, 0, -1], "transition_levels": [{"charges": "+1/0", "above_valence_band_eV": null, "below_conduction_band_eV": null}, {"charges": "0/-1", "above_valence_band_eV": 0.61, "below_conduction_band_eV": 3.59, "kind": "hole localised at the defect"}], "formation_energy_with_fermi_level_at_valence_band_top_eV": {"+1": null, "0": 1.64, "-1": 2.26}, "formation_energy_with_fermi_level_in_mid_gap_eV": 0.15, "growth_for_these_energies": {"favours_the_defect": "most", "chemical_potentials_from_elements_at_0_K_eV": {"Mg": -4.85, "In": -3.14}, "in_equilibrium_with": ["O₂ gas at 1000 K and 1 bar", "solid Pr₂O₃ from the Materials Project", "solid MgO from the Materials Project"]}, "unpaired_electrons": {"+1": null, "0": 1, "-1": 0}, "capture_of_a_carrier": {"charge_before": 0, "captures": "electron", "zero_phonon_line_eV": 3.59, "relaxation_energy_eV": 0.92, "mean_phonon_energy_meV": 46, "huang_rhys_factor": 20.0, "classical_barrier_to_nonradiative_capture_eV": 1.93, "emission_peak_if_radiative_eV": 2.67, "emission_width_at_300_K_eV": 0.58}}, "ground_state": {"method": "r²SCAN", "program": "our DFT code", "energy_above_hull_meV_per_atom": 0, "magnetic_order_without_4f_moments": "none"}, "notes_on_the_results": {"notes": ["The formation energies and levels are from single points in our DFT code with r²SCAN, at the same k-point, on the structures that VASP relaxed: the perfect cell's and the defect's at charges of +2, +1 and −1, and also as the trapped hole distorts it. The elements' energies are our DFT code's too, as the chemical potentials are. The structures, the spins, the orbitals that decide which states count and the relaxation that follows a capture are VASP's. So are r²SCAN's own gap and band edges above, and the energy by which the perfect crystal traps a carrier, which therefore compares only roughly with the energies here. Any other structure's energy is VASP's, plus the two codes' difference at the nearest of those charges. Our DFT code holds the 4f electrons of Pr in the core too, with an f projector that was set by agreement with VASP.", "The level (+1/0) isn't settled, since if the localised hole comes out too deep, it comes out too near the valence band. At the level (0/−1) the hole is localised on a single O (one with 1 In, 1 Mg and 3 Pr neighbours). Its energy is taken from the orbital that it empties, in the distorted cell with that orbital filled, since r²SCAN would spread it out, and moves with the valence-band top from r²SCAN to HSE06.", "At a charge of −1, it has 6 O at 2.10 to 2.15 Å, where In had 6 O at 2.17 Å. At a charge of +1, it has 6 O at 1.97 to 2.17 Å, where In had 6 O at 2.17 Å, and one O atom has moved 1.0 Å off its site, and two O have formed a bond of 1.54 Å. At a charge of 0 the defect has the localised hole. 70% of its orbital is on one O. The O's bond to Mg, of 2.12 Å, lengthens by 0.06 Å, its bond to In, of 2.17 Å, lengthens by 0.11 Å, and its 3 bonds to Pr, of 2.33 to 3.30 Å, lengthen by between 0.02 and 0.15 Å.", "At a charge of 0 the defect can capture an electron from the conduction-band bottom, which frees 3.59 eV. The atoms then move, by 2.9 amu^½ Å in mass-weighted distance, and give 0.92 eV to phonons, so the emission peaks at 2.67 eV. Of that relaxation, 0.33 eV is the correction for the cell's size, mostly for the ions' polarisation beyond it. The motion and its forces are only those within the cell. By the forces that set off that motion, the phonons' mean energy is 46 meV, and so the Huang–Rhys factor is 20. That makes the band 0.49 eV wide at half its height in the cold, and 0.58 eV at 300 K. The two states' parabolas cross 1.9 eV up, which is the classical barrier to capture without light. Any error in HSE06's gap passes into these energies. Stiff modes rule the phonons' mean energy, so the Huang–Rhys factor is a lower bound. In our tests in GaN, this method's emission peaks were 0.15 to 0.9 eV too low.", "By this method a hole also traps itself in the perfect crystal, by 0.27 eV, so no more than the rest of its depth binds it to the defect.", "O₂ is taken as no richer than at 1000 K and 1 bar, and all else is at 0 K. With the Fermi level less than 1.95 eV below the conduction-band bottom its energy is below zero, so it would form until it had pushed the Fermi level back.", "The charge 0 is stable by only 0.15 eV, which is within this method's error, so it may not be stable at all. This Mg has no valence electron left to give once the defect's charge is −1, so at +1 the further holes are on the host's atoms. Only the nearest neighbours are listed, so longer bonds may be left out. HSE06 often makes so wide a gap too narrow, by a few tenths of an eV or, in the widest, by over 2 eV, so levels may lie further from one edge or both than is given, and one just inside the true gap may be missed. The edges' error also passes into the formation energies of charged states, and of those with a shallow or localised carrier.", "With two or more holes, this defect may have a lower structure than the search found, since two O atoms can then bond, and not every pair was tried. So the values that this is likeliest to change aren't given, and the others are for the structures that were found.", "The remaining notes are on the crystal's structure and ground state.", "Learned potentials relaxed some other structures of this formula and put them higher, and DFT didn't calculate them, so one may still be lower."]}, "run_times": {"this_property": ["Our DFT code, r²SCAN single point (20 atoms, 36 k-points): 7 s on 4 vCPUs (AMD EPYC 9R45).", "Our DFT code, r²SCAN single point, 5 runs (80 atoms, 1 k-point): from 10 s (charged cell) to 20 s (spin-polarised, charged cell) on 16 vCPUs (Intel Xeon), summing to 63 s.", "Our DFT code, HSE06 single point with band energies (20 atoms, 24 k-points, bands at 2 k-points): 57 s on 16 vCPUs (AMD EPYC).", "Our DFT code, r²SCAN single point with band energies (20 atoms, 64 k-points, bands at 4 k-points): 18 s on 4 vCPUs (Intel Xeon 6975P-C).", "Our DFT code, r²SCAN single point with band energies (20 atoms, 64 k-points, bands at 14 k-points): 7 s on 16 vCPUs (Intel Xeon).", "Our DFT code, r²SCAN DFPT Γ-point phonons, permittivity and Born charges with their ground state (20 atoms, 36 k-points, 144-point k-mesh for the field's response in a reduced basis): 27 min on 4 vCPUs (Intel Xeon 6975P-C).", "pydefect, finite-size charge corrections, 26 runs: 2 to 3 s each on 4 vCPUs (AMD EPYC), summing to 62 s.", "Its runs, timed or not, include those on the perfect crystal, and any on an element, but not those behind its hull of competing phases."]}}